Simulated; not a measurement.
{"material": "amorphous Ti₆₃La₃₇ oxide", "nominal_atomic_percent": {"La": 13.14, "O": 64.48, "Ti": 22.38}, "how_its_cells_were_made": "The learned potential PET-MAD-S 1.6 cooled 6 melts of about 101 atoms (starting temperature 3200 to 3800 K) at 71 to 83 K/ps, with its pressure corrected to DFT's, to 45% of their starting temperature, and then to 300 K in a few ps. VASP, in r²SCAN+rVV10 without spin, then relaxed each glass's atoms and volume at 0 K. Springs kept the hot anions from pairing. So fast a quench leaves more disorder than a real glass has, and the composition may really crystallise or unmix.", "cell": "Number 4 of 6. One cell's values scatter about the glass's.", "atoms_in_the_cell": {"La": 12, "O": 62, "Ti": 22}, "structure": {"method": "A learned potential's quench, last relaxed in r²SCAN+rVV10 by our DFT code.", "cubic_cell_side_angstrom": 10.746, "positions_angstrom": {"La": [[3.19, 8.37, 3.55], [3.17, 9.78, 8.72], [8.99, 2.28, 1.5], [6.72, 4.36, 10.39], [10.0, 9.81, 8.97], [6.7, 8.2, 9.58], [2.72, 4.15, 5.72], [1.01, 0.44, 5.5], [2.04, 3.83, 2.08], [9.77, 3.04, 7.78], [6.58, 4.39, 5.58], [1.38, 0.34, 1.08]], "O": [[0.17, 6.66, 9.43], [8.6, 0.84, 7.7], [2.35, 2.18, 4.4], [0.43, 2.32, 1.96], [3.86, 0.18, 5.54], [9.74, 0.14, 0.54], [0.78, 0.94, 9.18], [1.11, 9.31, 7.27], [4.67, 10.07, 2.98], [5.47, 1.55, 3.83], [9.0, 4.76, 0.82], [1.16, 5.61, 7.05], [3.5, 1.49, 8.66], [0.7, 3.96, 9.27], [7.01, 3.74, 2.19], [10.03, 9.07, 2.63], [2.6, 6.07, 10.37], [5.41, 8.45, 7.49], [6.78, 10.33, 5.66], [7.19, 6.61, 6.43], [4.33, 4.16, 3.66], [7.23, 2.09, 5.6], [8.32, 2.48, 9.8], [1.31, 2.49, 7.06], [3.52, 1.91, 2.1], [2.39, 2.55, 0.01], [2.54, 7.72, 1.48], [2.77, 7.01, 5.44], [8.3, 6.06, 9.14], [3.55, 0.11, 0.11], [4.41, 8.51, 10.28], [0.06, 6.65, 1.22], [9.0, 8.35, 10.71], [1.25, 9.13, 10.24], [4.67, 5.48, 6.55], [1.01, 4.84, 4.19], [9.9, 1.83, 5.62], [9.55, 9.99, 5.3], [7.73, 8.31, 4.26], [4.68, 2.76, 6.19], [8.37, 8.43, 7.7], [5.88, 1.38, 1.27], [6.88, 5.88, 3.67], [6.89, 9.2, 1.69], [6.39, 3.83, 7.98], [9.11, 4.05, 3.78], [5.51, 6.25, 10.25], [8.12, 0.4, 2.68], [9.09, 4.81, 6.44], [0.93, 8.53, 4.75], [7.71, 6.75, 1.47], [3.2, 4.07, 8.34], [9.53, 6.5, 3.62], [10.13, 7.14, 6.06], [5.61, 2.29, 9.76], [2.08, 10.54, 3.33], [4.59, 3.82, 0.92], [2.8, 7.42, 7.88], [5.21, 7.92, 5.01], [5.79, 1.03, 7.67], [7.36, 10.47, 9.87], [4.96, 7.19, 2.15]], "Ti": [[8.78, 9.68, 1.51], [8.71, 6.63, 7.35], [6.7, 8.45, 5.86], [10.12, 5.23, 4.79], [9.84, 8.4, 4.37], [4.15, 7.02, 0.43], [5.24, 3.16, 2.49], [1.76, 5.34, 8.76], [1.3, 7.41, 0.16], [8.26, 5.25, 2.62], [4.82, 2.9, 8.03], [7.15, 1.23, 9.03], [3.51, 0.93, 3.72], [9.44, 6.46, 0.0], [1.28, 7.59, 6.47], [4.24, 7.16, 6.65], [8.47, 0.75, 5.82], [6.65, 7.53, 2.77], [5.51, 1.01, 5.83], [6.21, 0.16, 2.5], [1.88, 2.35, 8.86], [4.12, 1.79, 0.14]]}}, "density": {"method": "The volume that VASP's r²SCAN+rVV10 gave after the learned potential's quench.", "known_error": "It was 4% from the measured density (root mean square) in 45 oxide glasses and dense films.", "g_per_cm3": 4.97}, "thermal_conductivity": {"method": "Calculated by the harmonic theory of Allen and Feldman, in r²SCAN+rVV10 without spin, by our plane-wave PAW DFT code. That relaxed the cell's atoms again at its volume, to 0.003 eV/Å, and found its force constants by perturbation theory, at 500 eV and Γ. They were interpolated to 4×4×4 wavevectors, with the long-ranged forces of the Born charges. A mode's diffusivity sums its couplings to the others by the heat flux, and we gave that sum's delta function a Gaussian's standard deviation of 1.2 meV, which is four spacings of the lower half of the modes. The modes have Bose–Einstein statistics, and the structure is frozen at every temperature. Anharmonicity, the long free paths of sound waves, any electrons' heat and a film's interfaces are left out.", "known_error": "It usually reads low, and it failed its check on films. For about 55 bulk oxide glasses at room temperature, it gave a median 0.8 of the measured value, and 0.65 to 1.1 for eight in ten. About a quarter of those were measured as diffusivities, which we multiplied by our own heat capacities. For 19 oxide and nitride films the median was 0.8 too, but that range was 0.5 to 1.6, and it predicted the changes between one laboratory's films no better than assuming none. In–Zn and In–Ga–Zn oxides read 0.45 to 0.75, and no oxide of Hf or Zr could be checked. Other temperatures are nearly unchecked, and the cold values can be much lower still, as Si₃N₄'s was at 100 K.", "at_300_k_w_per_m_k": 0.862, "along_x_y_and_z_at_300_k_w_per_m_k": [0.969, 0.789, 0.826], "by_temperature_w_per_m_k": {"100 K": 0.406, "150 K": 0.578, "200 K": 0.705, "250 K": 0.796, "300 K": 0.862, "400 K": 0.943, "500 K": 0.989, "600 K": 1.02}}, "dielectric_response": {"method": "Perturbation theory in r²SCAN+rVV10 by our DFT code, on a shifted 2×2×2 mesh, with the ions' part from the harmonic modes at Γ. One soft mode can dominate that part in a cell.", "known_error": "These weren't themselves checked against measurements. In 356 oxide cells both constants were a median 2% above those of a method in VASP, whose static constant erred by about 25% against measured oxides. That one was 1.6 to 1.8 times too high for five of nine films with much La or Zr, and only 0.4 to 0.6 of the four highest measured constants, those of Nb₂O₅, SrTa₂O₆, LaLuO₃ and a bismuth borate.", "electronic_dielectric_constant": 4.82, "static_dielectric_constant": 29.3, "mean_born_charges_e": {"La": 4.4, "O": -2.53, "Ti": 4.73}}, "run_times": ["r²SCAN+rVV10 relaxation, perturbation theory with a field and Allen–Feldman sums in our DFT code (96 atoms): 656 s on 16 vCPUs (AMD EPYC)."]}